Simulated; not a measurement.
{"formula": "Hg2ZnS3", "space_group": "Cmc2_1", "property": "point defect", "of": {"defect": "N on S's site", "site": ["S", "4a", 0, 0.3579, 0.8524]}, "method": {"name": "r²SCAN supercell at one k-point, searched from several starting structures in PBEsol, corrected for its size, and set against HSE06's band edges", "program": "VASP 6.6.1, with our DFT code for the band edges and the permittivity, and pydefect 0.10.1 for the correction", "known_error": "Twenty-four acceptors' levels were 0.26 eV from measured ones on average, and mostly too deep; formation energies were 0.5 eV off for Schottky and Frenkel pairs, nearly all in halides, and a like calculation of neutral oxygen vacancies was 0.8 eV off."}, "notes": ["N₂ is taken as no richer than at 1000 K and 1 bar, and all else is at 0 K."], "caution": "Some of these results are doubtful; see the notes after them.", "structure": {"cell": {"a": 12.163, "b": 7.035, "c": 6.626}, "sites": [["Hg", "8b", 0.1621, 0.1712, 0], ["Zn", "4a", 0, 0.3397, 0.4985], ["S", "4a", 0, 0.3579, 0.8524], ["S", "8b", 0.1558, 0.1774, 0.3876]], "relaxed_in": "r²SCAN", "starting_structure": "a calculated one from the Alexandria database"}, "values": {"host_band_gap_eV": 1.26, "stable_charges": [2, 1, -1], "transition_levels": [{"charges": "+2/+1", "above_valence_band_eV": 0.29, "below_conduction_band_eV": 0.97}, {"charges": "+1/-1", "above_valence_band_eV": 0.45, "below_conduction_band_eV": 0.81}], "formation_energy_with_fermi_level_at_valence_band_top_eV": {"+2": 3.29, "+1": 3.57, "-1": 4.46}, "formation_energy_with_fermi_level_in_mid_gap_eV": 3.84, "growth_for_these_energies": {"favours_the_defect": "most", "chemical_potentials_from_elements_at_0_K_eV": {"N": -1.03, "S": -0.48}, "in_equilibrium_with": ["the phases into which the crystal would decompose, in its place", "elemental Hg", "N₂ gas at 1000 K and 1 bar", "solid HgS from the Materials Project"]}, "unpaired_electrons": {"+2": 1, "+1": 0, "-1": 0}}, "ground_state": {"method": "r²SCAN", "program": "our DFT code", "energy_above_hull_meV_per_atom": 27, "magnetic_order": "none"}, "notes_on_the_results": {"notes": ["Charges from +3 to −1 were calculated, in a supercell of 48 atoms whose images lie 9.7 Å apart. There, at one mean-value k-point, away from Γ, VASP relaxed 17 defect structures with PBEsol, and then, with r²SCAN, the best at each charge that the defect held. A relaxation stops, often at its first step in the second functional, once it is predicted to gain under 4 meV more in the first or 8 meV in the second, and that gain is counted. One that runs out of steps may have up to 50 meV left. The size correction (after Kumagai and Oba) uses a static permittivity of 15.1 to 16.4 by axis. Of two sites it is on the one that is lowest at a charge of −1, by 0.14 eV in PBEsol. Its other charges were started only there, and on another site its levels may differ.", "Aligned by the mean electrostatic potential, HSE06's valence-band top lies 0.38 eV below r²SCAN's, and its conduction-band bottom 0.24 eV above r²SCAN's, whose gap is 0.64 eV with the supercell's settings. These values leave out spin–orbit coupling, which narrows the ground state's gap by 0.02 eV. Unless it is said below, a deep level stays put while those edges move, so its depth changes by that edge's shift.", "The level (+1/−1) takes more than one electron at once (negative U), and there the charge 0 lies 0.41 eV higher by a hydrogen-like estimate.", "At a charge of −1, it has 2 Zn at 1.96 Å and 2 Hg at 2.21 Å, where S had 2 Zn at 2.34 Å and 2 Hg at 2.56 Å. At a charge of +1, it has 1 S at 1.79 Å, 2 Zn at 2.02 Å and 1 Hg at 2.25 Å, where S had 2 Zn at 2.34 Å and 2 Hg at 2.56 Å (of which 1 Hg is now 4.15 Å away), and lies 1.0 Å off the site, and one S atom has moved 1.1 Å towards the defect's site. At a charge of +2, with one unpaired electron and 79% of the atoms' spin on one N and one S, it has 1 S at 1.67 Å, 2 Zn at 2.06 to 2.20 Å and 1 Hg at 2.36 Å, where S had 2 Zn at 2.34 Å and 2 Hg at 2.56 Å (of which 1 Hg is now 4.24 Å away), and lies 1.1 Å off the site, and one S atom has moved 1.3 Å towards the defect's site.", "These energies put the crystal 27 meV per atom above its competing phases of other formulas, which is within the functional's error, so it is taken as level with them, which narrows the chemical potentials' range or fixes them.", "That near the valence-band top, and at so high a charge, (+2/+1) may not lie in the gap at all, given the error of the correction for the cell's size.", "With the Fermi level at the valence-band top, the formation energy is 4.34 eV at a charge of +3. By these runs that charge is never stable, and in a larger cell the defect may not keep it.", "The level (+2/+1) lies inside r²SCAN's own valence band, and would leave the gap if it moved with that edge to HSE06's. Only the nearest neighbours are listed, so longer bonds may be left out.", "The remaining notes are on the crystal's structure and ground state.", "Without spin–orbit coupling, a narrow gap in r²SCAN of a compound of Sb, Te, Hg or Tl can be too wide as well as too narrow."]}, "run_times": {"this_property": ["Our DFT code, r²SCAN single point (12 atoms, 36 k-points): 11 s on 4 vCPUs (AMD EPYC).", "Our DFT code, HSE06 single point (12 atoms, 64 k-points): 1.7 min on 16 vCPUs (AMD EPYC).", "Our DFT code, r²SCAN single point with band energies (12 atoms, 64 k-points, bands at 4 k-points): 15 s on 4 vCPUs (AMD EPYC).", "Our DFT code, r²SCAN DFPT Γ-point phonons, permittivity and Born charges with their ground state (12 atoms, 126 k-points, further k-points of its own for the field's response): 1.8 min on 16 vCPUs (AMD EPYC).", "pydefect, finite-size charge corrections, 18 runs: 2 to 3 s each on 4 vCPUs (AMD EPYC), summing to 38 s.", "Its runs, timed or not, include those on the perfect crystal, and any on an element, but not those behind its hull of competing phases."]}}